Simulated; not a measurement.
{"formula": "Rb3Li2UBr9", "space_group": "P-3m1", "property": "Bader charges", "method": {"name": "r²SCAN+U (U = 1 eV on uranium), with Bader's analysis of the density", "program": "our DFT code", "known_error": "In our tests on over 100 crystals, our DFT code's and VASP's mean charges of an element differed by 0.01 e in the median, and by about 0.3 e at most, in perchlorates, where our DFT code's match a calculation with all the electrons."}, "notes": ["Sites are numbered by element in the order of the structure's list, and are given only where an element's atoms differ by 0.05 e or more.", "A Bader charge is not an oxidation state: in a salt it's usually smaller, and in an alloy it also counts how the atoms share the space.", "Our own script averages the atoms' charges, and gives any maximum of the density on a bond between two like atoms of a non-metal or metalloid to those atoms.", "The values leave out spin–orbit coupling.", "The remaining notes are on the crystal's structure and ground state.", "The ground state's moments on uranium are the spins alone, without the orbital moments that spin–orbit coupling brings. The real moments on uranium, and their order, may be quite different, or they may vanish.", "In our tests on UO₂, CeO₂ and CeF₃, the gap in r²SCAN+U was about 1 to 3 eV too narrow (against the measured gaps in Chen and Kaltsoyannis, J. Phys. Chem. C 126, 11426, 2022; Lukens et al., Chemical Science, 2023; and Itoh et al., Journal of Luminescence, 2009).", "With spin–orbit coupling a gap in r²SCAN+U is usually too narrow, so it needn't be nearer the real one than the gap without.", "r²SCAN+U can choose the wrong magnetic order, or give one to a crystal that really has none."], "caution": "The crystal's structure or ground state is in some doubt; see the notes after the results.", "structure": {"cell": {"a": 7.743, "c": 9.768}, "sites": [["Rb", "1a", 0, 0, 0], ["Rb", "2d", "1/3", "2/3", 0.2816], ["Li", "2d", "1/3", "2/3", 0.8864], ["U", "1b", 0, 0, 0.5], ["Br", "3e", 0.5, 0, 0], ["Br", "6i", 0.1679, 0.8321, 0.6667]], "relaxed_in": "r²SCAN+U (U = 1 eV on uranium)", "starting_structure": "a calculated one from the Alexandria database"}, "values": {"mean_charges_e": {"Rb": 0.89, "Li": 0.91, "U": 2.24, "Br": -0.75}, "charges_of_unlike_sites_e": {"Br1": -0.87, "Br2": -0.68}, "mean_basin_volumes_Å3": {"Rb": 32.1, "Li": 4.0, "U": 19.9, "Br": 42.2}}, "ground_state": {"method": "r²SCAN+U", "program": "our DFT code", "energy_above_hull_meV_per_atom": 31, "magnetic_order": "ferromagnetic", "kind_of_order_is_decided_in_this_method": false}, "notes_on_the_results": {"notes": ["The remaining notes are on the crystal's structure and ground state.", "The magnetic order is undecided, since the lowest states are too close to rank with confidence. The spins lie 7.7 Å or more apart and hardly couple, so they would be paramagnetic at all but the lowest temperatures.", "The gap depends on the order: in r²SCAN+U and on the same k-points, another state, with opposed spins and no net moment, has a gap that is 0.10 eV wider."]}, "run_times": {"this_property": ["Our DFT code, r²SCAN+U single point with Bader charges (15 atoms, 144 k-points, spin-polarised): 52 s on 16 vCPUs (Intel Xeon)."]}}